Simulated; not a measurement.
{"formula": "C6H8N6O4", "space_group": "P-1", "property": "spin–orbit splittings at the band edges", "method": {"name": "r²SCAN with spin–orbit coupling", "program": "dft", "known_error": "In our tests on 11 semiconductors with no atom heavier than tellurium, r²SCAN's split-off energies were typically 5% under the measured ones (in Carrier and Wei, arXiv:cond-mat/0403409), while its gaps are usually too narrow, and its spin splittings have had only one test against measurement (Sakano et al., arXiv:1205.3005)."}, "notes": ["The bands, and so the gap, were made self-consistent with spin–orbit coupling, with no atom moved.", "The crystal has an inversion, which with time reversal keeps every level twofold, so no band's spins are split.", "Coordinates of k are in the reciprocal axes of the conventional cell.", "The remaining notes are on the crystal's structure and ground state.", "In a crystal of molecules, the gap in r²SCAN+rVV10 was typically 35 to 45% narrower than by G₀W₀ in our tests."], "values": {"r²SCAN_gap_without_the_coupling_eV": 3.43, "r²SCAN_gap_with_the_coupling_eV": 3.43, "valence_top_at": "near k = (0.13, 0.38, −0.33)", "conduction_bottom_at": "zone-boundary point k = (0.5, 0.5, 0)", "valence_spin_splitting_meV": 0, "valence_spin_splitting_coefficient_α_eV_Å": 0, "conduction_spin_splitting_meV": 0, "conduction_spin_splitting_coefficient_α_eV_Å": 0}, "structure": {"cell": {"a": 6.297, "b": 6.579, "c": 10.758, "alpha": 87.3, "beta": 91.26, "gamma": 71.95}, "sites": [["C", "2i", 0.0045, 0.1585, 0.309], ["C", "2i", 0.0712, 0.281, 0.8611], ["C", "2i", 0.1028, 0.993, 0.7097], ["C", "2i", 0.155, 0.9688, 0.1518], ["C", "2i", 0.1959, 0.7107, 0.5282], ["C", "2i", 0.2742, 0.0076, 0.6302], ["H", "2i", 0.0491, 0.6465, 0.0701], ["H", "2i", 0.0733, 0.3973, 0.7863], ["H", "2i", 0.1579, 0.4773, 0.422], ["H", "2i", 0.2391, 0.2161, 0.903], ["H", "2i", 0.2642, 0.9093, 0.0758], ["H", "2i", 0.2722, 0.2211, 0.2104], ["H", "2i", 0.3639, 0.5877, 0.3728], ["H", "2i", 0.4305, 0.8583, 0.4766], ["O", "2i", 0.3003, 0.5965, 0.9089], ["O", "2i", 0.384, 0.1344, 0.633], ["O", "2i", 0.4261, 0.398, 0.21], ["O", "2i", 0.4717, 0.8332, 0.9312], ["N", "2i", 0.0049, 0.1082, 0.8089], ["N", "2i", 0.0345, 0.6982, 0.6035], ["N", "2i", 0.1637, 0.1304, 0.2216], ["N", "2i", 0.2503, 0.5784, 0.4359], ["N", "2i", 0.3087, 0.8565, 0.5403], ["N", "2i", 0.4465, 0.6761, 0.8784]], "relaxed_in": "r²SCAN+rVV10", "starting_structure": "a measured one from the Crystallography Open Database"}, "ground_state": {"method": "r²SCAN+rVV10", "program": "dft", "energy_above_hull_meV_per_atom": 275, "magnetic_order": "none"}, "notes_on_the_results": {"notes": ["Without the coupling, neither edge is a threefold level that lies clear of the other bands, so no split-off energy is given."]}, "run_times": {"this_property": ["r²SCAN single point (48 atoms, 24 k-points): 17 s on 4 vCPUs (Intel Xeon 6975P-C).", "r²SCAN single point (48 atoms, 100 k-points): 24 s on 16 vCPUs (Intel Xeon).", "r²SCAN single point with band energies, 2 runs (48 atoms, 24 k-points): 19 s (bands at 45 k-points) and 20 s (bands at 109 k-points) on 16 vCPUs.", "r²SCAN single point with band energies (48 atoms, 24 k-points, bands at 77 k-points): 61 s on 4 vCPUs (Intel Xeon 6975P-C).", "r²SCAN+SOC single point with band energies (48 atoms, 24 k-points, with a search for the band edges over many further k-points): 39 s on 16 vCPUs (Intel Xeon).", "Together these used 32 vCPU-minutes."]}}